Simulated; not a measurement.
{"formula": "MgWO4", "space_group": "P2/c", "property": "how the gap and the moments change with volume and pressure", "method": {"name": "a calculation under pressure, starting from the crystal as relaxed in revPBE+D3", "program": "our DFT code", "run_in": "revPBE+D3", "as_run": ["Our DFT code calculated the response to pressure, in revPBE+D3."], "in_general": "The crystal is held at 2% less and more volume, or 1% if its gap is narrow, with its shape and atoms relaxed, in the ground state's own method and magnetic order. The gap is that method's own, and not a hybrid's. No slope counts where the two sides differ widely, as when another band edge or spin state takes over. Our DFT code or VASP gives each cell's forces, stress, moments and levels. Our DFT code relaxes the atoms, and our own scripts do so for VASP, whose stress they correct for its cutoff. They also choose the cells and take differences."}, "structure": {"cell": {"a": 4.698, "b": 5.714, "c": 4.945, "beta": 90.53}, "sites": [["Mg", "2e", 0, 0.1725, 0.25], ["W", "2f", 0.5, 0.6822, 0.25], ["O", "4g", 0.2433, 0.1221, 0.5992], ["O", "4g", 0.2821, 0.3932, 0.0629]], "relaxed_in": "revPBE+D3", "starting_structure": "a measured one from the Crystallography Open Database"}, "values": {"gap's_slope_with_the_logarithm_of_the_volume_in_eV": -0.93, "gap's_slope_with_pressure_in_meV_per_GPa": 6.7, "least_direct_gap's_slope_with_the_logarithm_of_the_volume_in_eV": -1.2, "growth_of_the_moments_for_1%_more_volume_in_%": null, "bulk_modulus_under_hydrostatic_pressure_in_GPa": 139}, "notes_on_the_results": {"notes": ["Our DFT code calculated the response to pressure, in revPBE+D3.", "Under pressure: with 2% less and more volume (steps of 0.02 in ln V), and the shape and atoms relaxed, the pressure changes by +2.92 and −2.64 GPa, which is a bulk modulus of 139 GPa. Each 1% of volume changes a by 0.36%, b by 0.38% and c by 0.26%.", "The revPBE+D3 gap changes by +19 meV when squeezed and by −18 meV when stretched, so dE/d ln V is −0.93 eV and dE/dP is 6.7 meV per GPa.", "The least direct gap changes by +25 meV when squeezed and by −23 meV when stretched, so its dE/d ln V is −1.20 eV and its dE/dP is 8.7 meV per GPa."]}, "run_times": {"this_calculation": ["Our DFT code, revPBE+D3 relaxation in a fixed cell, 7 runs (12 atoms, 300 k-points): from 5 s (2 steps) to 55 s (6 steps) on 16 vCPUs, summing to 2.2 min.", "Our DFT code, revPBE+D3 single point with band energies, 3 runs (12 atoms, 72 k-points): from 7 s (bands at 76 k-points) to 9 s (bands at 97 k-points) on 4 vCPUs, summing to 24 s.", "Together these used 37 vCPU-minutes."]}}